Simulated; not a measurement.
{"formula": "Pu2O5", "space_group": "C2/c", "property": "altermagnetism and spin splitting", "method": {"name": "r²SCAN+U (U = 1 eV on Pu)", "program": "dft", "known_error": "Its classing of a given order agreed with a second analysis for all 137 antiferromagnets in our tests, so it is as sure as the calculated order and structure."}, "notes": ["These values belong to the calculated collinear order, which may well not be the real one, and another order would have others.", "The values leave out spin–orbit coupling.", "The remaining notes are on the crystal's structure and ground state.", "The moments on plutonium are the spins alone, without the orbital moment, which opposes the spin and is usually as large or larger. The real moments on plutonium, and their order, may be quite different, or they may vanish.", "r²SCAN+U can choose the wrong magnetic order, or give one to a crystal that really has none."], "values": {"is_altermagnet": false, "largest_spin_moment_within_a_sphere_μB": 2.75, "best_other_order_less_best_altermagnet_meV_per_magnetic_atom": -16}, "structure": {"cell": {"a": 9.28, "b": 6.547, "c": 8.208, "beta": 115.41}, "sites": [["Pu", "4a", 0, 0, 0], ["Pu", "4e", 0, 0.4575, 0.25], ["O", "4e", 0, 0.0926, 0.25], ["O", "8f", 0.0105, 0.2938, 0.9711], ["O", "8f", 0.2191, 0.4615, 0.3551]], "relaxed_in": "r²SCAN+U (U = 1 eV on Pu)", "starting_structure": "a guess, made by putting other elements into another crystal's structure, and relaxing or resizing it with learned potentials"}, "ground_state": {"method": "r²SCAN+U", "program": "dft", "energy_above_hull_meV_per_atom": 89, "magnetic_order": "antiferromagnetic"}, "notes_on_the_results": {"notes": ["In the calculated order, spins are parallel out to 3.63 Å, and opposed in all of the Pu1–Pu2 pairs at 4.10 Å and in none of the Pu1–Pu1 pairs at 4.10 Å. An element's sites are numbered as they come in the structure. The real crystal's pattern can be another.", "It isn't an altermagnet, since a translation takes one spin's atoms to the other's, which makes the two spins' bands the same at every k-point. Of the orders that were searched, the best altermagnet lies 16 meV per Pu higher. That compares the best order of each sort on the structure and k-points of the search's rougher runs, and so leaves out what each gains by relaxing."]}}